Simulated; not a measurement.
{"material": "amorphous Ge₅Se₅₈Te₃₇", "family": "infrared chalcogenide glasses", "design": {"base": "Se", "second": "Te", "second_percent": 37, "third": "Ge", "third_percent": 5, "fourth": null, "fourth_percent": 0}, "nominal_atomic_percent": {"Ge": 5.0, "Se": 58.0, "Te": 37.0}, "method": "One cell of this glass, which learned potentials quenched from the melt and DFT then relaxed. One cell's values scatter about the glass's. The melts were cooled under a load, which was chosen to bring six trial glasses near their measured densities. So fast a quench leaves more disorder than a real glass has, and the composition may really crystallise or unmix. VASP then calculated the cells in r²SCAN+rVV10 at one k-point, without spin. A cell counts as relaxed if no force is over 0.15 eV/Å. A learned potential proposes how the ions follow a strain or a field, and directions in which it slides are pinned. That can leave one cell's modulus a fifth too high. The moduli are Voigt's averages, an upper bound. Neighbours are counted within 0.4 Å of the sum of their covalent radii but not across four-membered rings, and their means are over the atoms. The mean bond length averages each kind of bond's median. The formation energy is from the elements' crystals and molecules, whose runs had their own cutoff and k-meshes, with no correction. The electrons' responses are plain r²SCAN's. The spectrum is of independent electrons on a finer mesh, with the empty bands raised by HSE06's shift. Tauc's line is fitted where α is 100,000 to 400,000 per cm. The index is at 1550 nm, from that spectrum alone. The index leaves out the defects' absorption, below the Tauc gap or under 0.25 eV in r²SCAN. A nearly gapless cell's index can be a fifth from the others'.", "check_against_measurements": {"summary": "Against measurements on chalcogenide films and glasses, this method's mean error, and its root-mean-square error in a change, were: density 3% low and 4% (32 cases, and 1 with no value); Young's modulus 14% low and 20% (32 cases); index 7% high and 11% (18 cases); dielectric constant κ 4% high and 24% (8 cases, and 2 with no value); Tauc gap 22% low and 29% (27 cases). Over amorphous materials of all sorts, they were 1% high and 2% for 50 bond lengths, and 1% high and 13% for 53 coordination numbers. Between like materials the Tauc gap did no better than predicting no change. There were too few cases to judge dielectric constant κ. No formation energy or thermal conductivity was compared.", "properties": {"density": {"bar": "met", "least_change_taken_as_resolved": "10%"}, "Young's modulus": {"bar": "missed, with an error in a change of 20%, against a bar of 13% and 44% for predicting no change", "least_change_taken_as_resolved": "22%"}, "refractive index": {"bar": "missed, with an error in a change of 11%, against a bar of 3.5% and 22% for predicting no change", "least_change_taken_as_resolved": "13%"}, "mean bond length": {"bar": "missed, with an error in a change of 2.7% among films, against a bar of 2% and 22% for predicting no change", "least_change_taken_as_resolved": "4%"}, "mean coordination number": {"bar": "missed, with an error in a change of 13% (15% among films), against a bar of 10% and 69% for predicting no change", "least_change_taken_as_resolved": "17%"}}, "failed": {"Tauc gap, between like materials": "an error in a change of 29%, against a bar of 9% and 24% for predicting no change"}}, "atoms_in_the_cell": {"Ge": 5, "Se": 58, "Te": 37}, "density_g_per_cm3": 4.912, "youngs_modulus_gpa": 17.298, "mean_coordination": 2.16, "mean_bond_length_angstrom": 2.54, "formation_energy_ev_per_atom": 0.061, "bulk_modulus_gpa": 14.369, "shear_modulus_gpa": 6.656, "failures": [], "structure_from_the_learned_potential": {"cubic_cell_side_angstrom": 14.818, "positions_angstrom": {"Ge": [[5.558, 8.462, 6.373], [6.518, 1.424, 7.927], [3.936, 10.458, 12.538], [4.452, 5.76, 4.479], [3.711, 2.087, 5.893]], "Se": [[11.837, 1.544, 10.696], [8.769, 13.675, 6.715], [6.205, 11.632, 8.024], [11.157, 10.143, 1.161], [5.44, 7.938, 8.724], [5.212, 4.907, 13.618], [9.425, 4.298, 2.644], [6.558, 10.565, 5.851], [4.35, 3.433, 3.991], [9.272, 12.961, 11.449], [11.823, 8.044, 6.54], [14.313, 3.732, 7.6], [10.624, 11.227, 5.016], [13.672, 0.181, 11.246], [1.491, 4.236, 11.248], [10.951, 9.512, 10.255], [6.926, 9.485, 2.437], [9.299, 12.012, 3.304], [12.875, 2.308, 14.313], [0.598, 7.343, 3.368], [0.009, 12.913, 3.259], [8.39, 2.554, 11.3], [8.965, 7.238, 14.578], [14.336, 6.567, 10.296], [0.961, 14.188, 9.348], [10.11, 0.632, 1.775], [0.797, 6.965, 13.797], [7.184, 3.687, 2.444], [6.259, 10.073, 12.289], [2.849, 13.708, 8.006], [8.625, 4.665, 12.277], [2.725, 9.145, 10.955], [13.056, 3.261, 3.643], [3.731, 3.322, 7.934], [1.587, 1.16, 5.484], [7.619, 8.476, 9.306], [3.584, 12.223, 4.844], [13.096, 7.211, 2.436], [6.041, 3.751, 7.866], [4.143, 6.613, 12.345], [5.756, 11.405, 1.66], [8.846, 1.089, 7.509], [8.778, 6.458, 8.827], [3.192, 9.456, 14.643], [5.678, 0.398, 9.951], [4.172, 14.421, 0.578], [9.914, 5.996, 10.802], [5.378, 0.37, 6.125], [10.433, 13.312, 9.441], [3.316, 3.699, 14.562], [3.361, 5.439, 10.479], [6.573, 6.68, 5.16], [0.049, 10.515, 5.923], [9.92, 10.76, 14.136], [3.023, 6.342, 6.357], [13.366, 6.356, 13.661], [3.248, 8.627, 5.813], [3.747, 12.824, 12.426]], "Te": [[13.014, 13.255, 0.159], [11.674, 9.517, 12.659], [3.065, 0.358, 2.84], [6.192, 7.493, 1.033], [6.686, 14.691, 0.924], [9.543, 9.141, 6.219], [1.296, 2.025, 1.5], [12.738, 3.569, 12.039], [0.128, 8.299, 8.459], [12.645, 5.055, 9.053], [10.498, 3.987, 6.767], [7.669, 13.795, 4.374], [0.231, 9.935, 3.387], [1.148, 12.998, 5.693], [13.026, 4.986, 1.041], [11.73, 5.812, 5.154], [0.818, 3.954, 3.554], [0.948, 12.813, 0.348], [12.77, 12.751, 12.271], [0.465, 10.337, 10.312], [0.644, 9.497, 14.56], [3.791, 11.331, 8.66], [12.22, 11.42, 8.9], [5.719, 2.382, 11.558], [10.228, 2.102, 14.591], [1.154, 12.877, 12.3], [13.532, 14.08, 7.485], [13.686, 0.535, 3.355], [2.521, 2.254, 12.596], [11.785, 14.436, 5.166], [10.213, 2.24, 4.025], [14.647, 5.67, 5.989], [6.705, 12.497, 11.263], [3.647, 6.788, 2.23], [7.005, 2.517, 0.143], [3.364, 10.958, 2.593], [10.118, 7.764, 1.845]]}}, "structure_relaxed_by_dft": {"cubic_cell_side_angstrom": 14.838, "positions_angstrom": {"Ge": [[5.483, 8.382, 6.429], [6.567, 1.514, 7.804], [3.897, 10.548, 12.503], [4.325, 5.843, 4.469], [3.731, 2.135, 5.76]], "Se": [[11.621, 1.479, 10.998], [8.63, 13.708, 6.805], [6.205, 11.465, 8.107], [11.188, 10.247, 1.01], [5.411, 7.725, 8.737], [5.053, 4.819, 13.545], [9.476, 4.276, 3.046], [6.568, 10.432, 5.92], [4.175, 3.544, 3.821], [9.248, 12.914, 11.577], [11.868, 7.824, 6.434], [14.701, 3.838, 7.514], [10.679, 11.187, 5.214], [13.538, 0.123, 11.345], [1.305, 4.252, 11.232], [10.752, 9.407, 10.203], [6.792, 9.342, 2.56], [9.596, 12.073, 3.353], [13.018, 2.555, 14.465], [0.673, 7.458, 3.444], [0.323, 12.968, 3.3], [8.296, 2.625, 11.837], [9.229, 6.838, 0.181], [14.154, 6.722, 10.27], [1.219, 14.329, 9.556], [10.31, 0.708, 1.804], [0.766, 7.007, 13.554], [7.223, 3.667, 2.791], [6.219, 10.04, 12.232], [2.999, 13.998, 8.098], [8.356, 4.967, 12.033], [2.701, 9.322, 10.825], [13.249, 3.24, 3.29], [3.718, 3.32, 7.833], [1.606, 1.195, 5.316], [7.623, 8.254, 9.188], [3.654, 11.887, 5.057], [12.77, 7.477, 2.495], [6.026, 3.833, 7.813], [3.993, 6.554, 12.307], [5.714, 11.268, 1.714], [8.92, 1.117, 7.547], [8.8, 6.293, 8.516], [3.135, 9.581, 14.592], [5.805, 0.384, 9.79], [4.492, 14.479, 0.436], [9.921, 5.821, 10.524], [5.459, 0.493, 5.932], [10.344, 13.195, 9.519], [3.211, 3.535, 14.482], [3.194, 5.428, 10.414], [6.487, 6.64, 5.116], [0.087, 10.596, 6.038], [9.721, 10.807, 14.158], [2.964, 6.347, 6.413], [13.315, 6.54, 13.541], [3.168, 8.686, 5.932], [3.771, 12.923, 12.458]], "Te": [[13.053, 13.356, 0.212], [11.359, 9.384, 12.646], [3.323, 0.287, 2.648], [6.081, 7.357, 1.136], [6.974, 0.065, 0.847], [9.624, 9.012, 6.205], [1.306, 1.701, 1.405], [12.68, 3.546, 12.092], [14.666, 8.516, 8.454], [12.888, 4.885, 8.948], [10.837, 3.78, 6.735], [7.798, 13.71, 4.395], [0.012, 9.941, 3.609], [1.354, 13.172, 5.814], [13.076, 5.352, 1.016], [11.988, 5.643, 4.975], [0.907, 3.771, 3.421], [0.927, 12.698, 0.323], [12.714, 12.778, 12.397], [0.333, 10.461, 10.373], [0.591, 9.512, 14.423], [3.767, 11.478, 8.72], [12.103, 11.272, 8.994], [5.714, 2.296, 11.468], [10.401, 2.439, 0.066], [1.208, 13.037, 12.267], [13.735, 14.219, 7.524], [13.799, 0.356, 3.316], [2.37, 2.244, 12.418], [11.993, 14.396, 5.333], [10.184, 2.146, 4.334], [0.011, 5.814, 5.741], [6.778, 12.385, 11.151], [3.478, 7.047, 2.303], [7.15, 2.769, 0.382], [3.297, 11.127, 2.653], [10.091, 8.038, 2.08]]}}, "run_times": ["melt and quench on a learned NEP in LAMMPS, and an anneal on PET-MAD-S 1.6, 6 runs (100 atoms): 928 to 1,605 s each on 4 vCPUs (AMD EPYC).", "r²SCAN+rVV10 relaxation in VASP, 6 runs (100 atoms): 1,000 to 2,421 s each on 16 vCPUs (AMD EPYC, Intel Xeon).", "a step, with no result, 4 runs: 80 to 168 s each on 16 vCPUs (AMD EPYC, Intel Xeon).", "r²SCAN+rVV10 elastic constants in VASP, 5 runs (100 atoms): 1,433 to 2,543 s each on 16 vCPUs (AMD EPYC, Intel Xeon).", "HSE06 levels in VASP, 4 runs (100 atoms): 265 to 384 s each on 16 vCPUs (AMD EPYC).", "r²SCAN optical spectrum in VASP, 4 runs (100 atoms): 699 to 1,139 s each on 16 vCPUs (AMD EPYC, Intel Xeon).", "r²SCAN+rVV10 elastic constants in VASP, with no result: 1,539 s on 16 vCPUs (AMD EPYC)."]}